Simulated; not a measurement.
{"formula": "Na4FeRhO6", "space_group": "C2", "property": "magnetic ground state among collinear orders", "method": {"name": "r²SCAN+U (U = 2.5 eV on Fe)", "program": "dft", "known_error": "On oxides and halides with a U in our tests, it told rightly whether a magnet has a net moment or is an antiferromagnet in 158 of 184, missed measured ordered moments by 0.3 μB on average, and gave an order to 10 of 11 that really have none. Its competing phases and elements may have used any of our builds. Put on one zero, their energies agreed within 0.13 meV per atom in nine of ten, but about one magnetic run in fifty ended in another state."}, "notes": ["The moments are spins alone, and a site's is that within a sphere whose radius is about 0.4 of its atom's shortest bond. That holds only a third to three quarters of a 4d or 5d ion's spin.", "A label such as O3 counts that element's sites, in the structure's order.", "The polarisation is averaged over about 0.1 eV."], "caution": "Some of these results are doubtful; see the notes after them.", "values": {"magnetic_order": "ferrimagnetic", "kind_of_order_is_decided_in_this_method": false, "net_moment_μB_per_formula_unit": 3.0, "magnetisation_T": 0.26, "site_moments_μB": {"Fe": 3.94, "Rh": -0.88, "O3": -0.04}, "spin_polarisation_at_fermi_level_percent": 100, "whole_band_gap_of_the_insulating_spin_eV": 2.51, "list_of_orders": [{"order": "the ground state's order (spins opposed in all of the Fe–Rh pairs at 3.10 Å and all at 5.61 Å)", "energy_meV_per_magnetic_atom": -29}, {"order": "spins opposed in all of the Fe–Rh pairs at 3.10 Å and none at 5.61 Å", "energy_meV_per_magnetic_atom": -26}, {"order": "spins opposed in 2/3 of the Fe–Rh pairs at 3.10 Å and all at 5.61 Å", "energy_meV_per_magnetic_atom": -10.3}, {"order": "spins opposed in 2/3 of the Fe–Rh pairs at 3.10 Å and none at 5.61 Å", "energy_meV_per_magnetic_atom": -9.4}, {"order": "parallel spins", "energy_meV_per_magnetic_atom": 0}]}, "structure": {"cell": {"a": 5.359, "b": 9.282, "c": 5.618, "beta": 109.02}, "sites": [["Na", "2a", 0, 0, 0], ["Na", "2a", 0, 0.3173, 0], ["Na", "2a", 0, 0.6572, 0], ["Na", "2b", 0, 0.1588, 0.5], ["Fe", "2b", 0, 0.825, 0.5], ["Rh", "2b", 0, 0.4914, 0.5], ["O", "4c", 0.1997, 0.6553, 0.7075], ["O", "4c", 0.2492, 0.8458, 0.2927], ["O", "4c", 0.2617, 0.9743, 0.704]], "relaxed_in": "r²SCAN+U (U = 2.5 eV on Fe)", "starting_structure": "a guess, made by putting other elements into another crystal's structure, and relaxing or resizing it with learned potentials"}, "ground_state": {"method": "r²SCAN+U", "program": "dft", "energy_above_hull_meV_per_atom": 15}, "notes_on_the_results": {"notes": ["By their coarse meshes of k-points, the list's energies can be several meV off.", "The magnetic order is undecided, since the lowest states are too close to rank with confidence. One of them has opposed spins and no net moment, and the values are for another. Spins are opposed in all of the Fe–Rh pairs at 3.09 Å.", "This is the lowest state found from 13 collinear starts. The list's distances and energies, per Fe or Rh atom, are from rougher runs with fewer k-points, on the structure relaxed from parallel spins. With the two compared states relaxed and with the full k-points, this state lies 34 meV per Fe or Rh atom below parallel spins. The list leaves out further states, from −6.7 up.", "The electrons with a U may settle in several states, and this is the lowest that a search found in this cell.", "It is a half-metal, with its gap in the minority spin.", "The crystal comes out as a metal with its U, which suits insulators: a U favours moments, and an order of charges or orbitals that would open a gap can be missed.", "The ground state leaves out spin–orbit coupling, which is strong on Rh, and can change or remove the moments, and with them the order and any gap."]}}